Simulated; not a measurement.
{"material": "amorphous SiO₂/largely crystalline HfO₂ with an oxide layer of 75% La and 25% Rb", "family": "dipole layers between amorphous silica and largely crystalline hafnia", "design": {"dopant": "Rb", "codopant": "La", "share": 75}, "added_cations_1e14_per_cm2": {"La": 5.44, "Rb": 1.81}, "method": "Learned potentials made this structure. NEP89 quenched the two films, and PET-MAD relaxed them, and then, with every mass set to 25 u, melted the middle of the stack at 5000 K, held it at 3200 K for 4.5 ps, cooled it to 1400 K in 9 ps and then to 100 K, and relaxed it. r²SCAN at 500 eV (PAW, Γ point, dipole correction) then relaxed it for up to 12 steps, towards 0.12 eV/Å. Atoms tagged 0 stayed where the potentials put them, and those tagged 2 moved as one body. The undoped stacks' and crystalline oxides' values were calculated beforehand in the DFT code, with the same PAW files. A threshold shift is the vacuum step of a blank, which is the same stack with a layer of HfO₂, less this stack's.", "check_against_measurements": "This method missed its check: for six elements, differences between mean shifts were 0.32 V off, where 0.25 was allowed and predicting no change gives 0.44. That supports a large change's direction, and not its size. The other quantities are unchecked. No measured shift was compared for Rb.", "limits": "There is no silicon channel, gate metal or fixed charge, and the layer was put at the interface by hand. The potentials have no explicit long-range electrostatics. PET-MAD's energies favour large dipoles more than r²SCAN's do, so it probably exaggerates differences between layers. The slab's free faces can set its gap. The melt's height is fixed by an assumed volume for each oxide, which the added thickness mostly repeats.", "note": "This is one small glass. Its step scatters from glass to glass by 0.6 to 1.2 V, depending on the layer, so only the mean of many is a prediction. A state's shares are as the DFT code divides it among the atoms, and another division would give other shares.", "zero_of_the_shifts": "The blank only adds HfO₂ to HfO₂, which should shift nothing, yet its vacuum step lies 0.26 ± 0.05 V from that of the stack with no layer, for an unknown cause. So the zero of these shifts is unsure by about that much, and those from the blank were mostly more negative than the measured ones.", "threshold_shift_of_all_cells_V": {"mean": -1.153, "standard_error": 0.085, "cells": 126, "mean_from_the_stack_with_no_layer": -0.885}, "r2SCAN": {"vacuum_step_hafnia_less_silica_eV": -0.839, "slab_gap_eV": 3.326, "highest_filled_state_shares": {"O": 0.94, "Si": 0.04, "Hf": 0.0, "La": 0.0, "Rb": 0.01}, "lowest_empty_state_shares": {"O": 0.4, "Si": 0.0, "Hf": 0.6, "La": 0.0, "Rb": 0.0}, "threshold_shift_V": -0.576, "largest_force_left_eV_per_angstrom": 0.052, "dopants": {"La": {"effective_coordination_number": 4.72, "oxygen_bond_angstrom": 2.404, "share_of_its_oxygens_on_Si": 0.26, "share_of_its_oxygens_on_Hf": 0.63}, "Rb": {"effective_coordination_number": 5.34, "oxygen_bond_angstrom": 2.896, "share_of_its_oxygens_on_Si": 0.77, "share_of_its_oxygens_on_Hf": 0.15}}, "Si_O_Si_bridges": 45, "oxygens_on_one_Si": 6, "O_O_bonds": 0}, "structure_from_the_learned_potentials": {"cell_angstrom": [10.5, 10.5, 29.0], "elements": "O O O O O Si Si O Si Si Si O Si Si O O O Si O Si Si O O Si Si Si O O O O O Si O O O O O O O O Si O O O Si O O O O O O O O Si O O O Si Si O Si Si Si O Si O Si O O O O O Hf O O O Hf O Hf O O O O O O O Hf O O O Hf Hf O O O O Hf O O O O O O Hf Hf O Hf O Hf O O Hf O O Hf Hf O O Hf O Hf O Hf O Hf O Hf O O Hf O Hf O O Hf O O O O O O O Hf Hf O La O Rb La Rb La La La O O O O La O O O O", "tags": "101011000000111100101101001100010011001110100001010111001011010010110110211222221212112212212221212111111112222111222112211211122212121221211211111111111111111111", "positions_angstrom": [[9.841, 7.775, 10.463], [6.463, 9.793, 5.073], [8.416, 6.224, 11.975], [7.145, 3.904, 5.454], [6.311, 4.658, 12.226], [9.344, 0.88, 8.839], [5.062, 9.721, 5.911], [4.737, 3.018, 5.997], [2.286, 0.317, 5.991], [1.471, 7.931, 7.26], [6.609, 5.971, 8.346], [3.157, 4.156, 7.727], [1.825, 5.13, 12.109], [9.748, 6.227, 11.025], [1.308, 8.177, 8.846], [1.056, 3.906, 12.882], [5.326, 6.929, 7.972], [5.747, 4.28, 6.189], [3.045, 5.708, 12.873], [3.699, 2.698, 7.187], [0.479, 8.878, 10.021], [4.744, 2.788, 10.999], [3.79, 0.089, 5.355], [5.67, 3.122, 12.308], [8.681, 3.822, 6.022], [6.807, 9.943, 8.34], [10.111, 10.217, 9.676], [4.159, 8.749, 11.258], [4.597, 8.189, 5.801], [6.177, 4.528, 7.739], [0.676, 4.201, 8.366], [3.861, 1.976, 9.905], [8.748, 3.639, 7.642], [8.982, 10.395, 5.134], [0.482, 6.2, 12.048], [6.815, 5.801, 9.905], [1.889, 9.407, 6.702], [8.011, 6.479, 7.625], [9.67, 2.308, 9.589], [7.717, 0.682, 8.892], [2.132, 4.122, 9.079], [4.516, 2.015, 8.406], [6.932, 2.059, 12.244], [9.978, 0.842, 7.35], [9.97, 1.032, 5.734], [5.452, 10.163, 7.45], [8.366, 7.775, 5.311], [2.385, 2.649, 9.737], [2.732, 6.909, 7.007], [1.53, 9.345, 11.178], [0.962, 0.732, 5.126], [6.054, 0.519, 14.217], [3.52, 0.47, 10.328], [3.062, 9.938, 11.506], [9.45, 2.54, 5.375], [2.49, 1.681, 6.864], [6.161, 7.38, 11.825], [7.912, 9.303, 5.652], [5.768, 8.779, 11.074], [6.368, 8.958, 9.566], [9.066, 6.73, 6.366], [6.873, 5.972, 11.496], [4.341, 6.862, 6.662], [4.889, 5.607, 5.757], [7.017, 0.56, 12.924], [9.337, 5.275, 5.684], [9.728, 3.803, 8.916], [3.105, 0.101, 12.945], [0.046, 7.358, 6.696], [2.12, 5.06, 10.398], [9.47, 4.988, 10.008], [7.828, 9.237, 7.286], [9.632, 9.458, 22.387], [4.252, 5.958, 20.263], [3.92, 2.48, 20.182], [0.245, 0.709, 22.108], [6.964, 7.708, 23.478], [5.812, 2.458, 23.917], [4.373, 2.457, 22.398], [3.004, 9.45, 23.86], [8.963, 9.466, 20.192], [0.56, 5.959, 23.923], [1.285, 1.316, 19.054], [5.813, 5.962, 23.917], [5.718, 2.18, 16.456], [9.396, 2.489, 20.2], [6.965, 4.209, 23.483], [3.003, 5.953, 23.871], [4.25, 9.432, 20.275], [0.246, 4.207, 22.111], [9.63, 2.459, 22.39], [3.066, 7.769, 19.795], [2.967, 0.707, 21.912], [5.493, 4.207, 22.101], [3.004, 2.449, 23.876], [4.077, 0.79, 18.188], [9.631, 5.959, 22.386], [6.837, 2.45, 19.978], [0.561, 2.456, 23.927], [6.706, 4.111, 18.09], [9.096, 1.112, 17.932], [6.56, 0.403, 18.471], [9.373, 4.252, 18.094], [5.435, 2.39, 18.468], [0.215, 5.752, 18.488], [6.51, 9.191, 16.246], [7.847, 7.672, 16.568], [5.494, 7.705, 22.092], [4.376, 5.955, 22.397], [2.97, 7.695, 21.912], [8.252, 2.462, 23.855], [8.202, 7.586, 19.804], [6.706, 7.991, 18.543], [4.238, 4.279, 18.243], [1.713, 7.704, 23.497], [1.711, 4.204, 23.503], [8.22, 4.208, 21.898], [0.886, 6.321, 16.724], [5.584, 5.943, 18.449], [8.22, 0.713, 21.898], [6.961, 0.709, 23.481], [9.471, 5.915, 20.256], [2.872, 0.512, 19.738], [8.252, 9.459, 23.848], [2.969, 4.357, 19.781], [1.935, 9.212, 19.059], [8.151, 0.808, 19.695], [2.968, 4.196, 21.919], [0.562, 9.456, 23.924], [4.377, 9.455, 22.389], [9.193, 9.152, 15.931], [1.713, 0.705, 23.499], [1.756, 6.235, 19.714], [0.248, 7.709, 22.103], [8.045, 4.122, 19.703], [5.813, 9.458, 23.911], [8.252, 5.962, 23.85], [3.731, 9.651, 16.222], [8.223, 7.706, 21.896], [6.268, 6.271, 16.566], [6.958, 5.872, 19.937], [5.491, 0.709, 22.096], [0.095, 2.487, 18.056], [5.116, 9.439, 17.674], [1.338, 3.997, 18.749], [7.856, 0.725, 15.934], [8.608, 6.582, 15.05], [4.035, 7.692, 14.179], [6.559, 4.183, 15.44], [0.287, 1.473, 12.177], [3.985, 1.107, 14.943], [1.064, 8.689, 16.675], [10.449, 4.439, 14.994], [4.985, 3.066, 13.752], [6.466, 9.982, 11.856], [1.018, 8.547, 14.526], [8.496, 0.134, 13.432], [9.582, 8.332, 13.702], [9.272, 7.334, 18.083], [4.181, 7.569, 18.127], [8.474, 3.198, 15.136], [0.684, 2.682, 16.198]]}, "structure_after_r2SCAN": {"cell_angstrom": [10.5, 10.5, 29.0], "elements": "O O O O O Si Si O Si Si Si O Si Si O O O Si O Si Si O O Si Si Si O O O O O Si O O O O O O O O Si O O O Si O O O O O O O O Si O O O Si Si O Si Si Si O Si O Si O O O O O Hf O O O Hf O Hf O O O O O O O Hf O O O Hf Hf O O O O Hf O O O O O O Hf Hf O Hf O Hf O O Hf O O Hf Hf O O Hf O Hf O Hf O Hf O Hf O O Hf O Hf O O Hf O O O O O O O Hf Hf O La O Rb La Rb La La La O O O O La O O O O", "tags": "101011000000111100101101001100010011001110100001010111001011010010110110211222221212112212212221212111111112222111222112211211122212121221211211111111111111111111", "positions_angstrom": [[9.845, 7.793, 10.447], [6.463, 9.793, 5.073], [8.446, 6.232, 11.941], [7.145, 3.904, 5.454], [6.338, 4.687, 12.211], [9.345, 0.883, 8.84], [5.062, 9.721, 5.911], [4.737, 3.018, 5.997], [2.286, 0.317, 5.991], [1.471, 7.931, 7.26], [6.609, 5.971, 8.346], [3.157, 4.156, 7.727], [1.941, 5.218, 11.972], [9.763, 6.233, 10.986], [1.317, 8.187, 8.841], [1.241, 3.94, 12.696], [5.326, 6.929, 7.972], [5.747, 4.28, 6.189], [3.148, 5.845, 12.706], [3.699, 2.698, 7.187], [0.489, 8.891, 10.012], [4.761, 2.795, 10.966], [3.79, 0.089, 5.355], [5.713, 3.134, 12.249], [8.681, 3.822, 6.022], [6.807, 9.943, 8.34], [10.125, 10.223, 9.661], [4.163, 8.757, 11.223], [4.597, 8.189, 5.801], [6.177, 4.528, 7.739], [0.676, 4.201, 8.366], [3.85, 1.982, 9.902], [8.748, 3.639, 7.642], [8.982, 10.395, 5.134], [0.531, 6.22, 11.968], [6.817, 5.806, 9.899], [1.889, 9.407, 6.702], [8.011, 6.479, 7.625], [9.673, 2.308, 9.586], [7.718, 0.683, 8.886], [2.143, 4.144, 9.05], [4.516, 2.015, 8.406], [7.003, 2.111, 12.153], [9.978, 0.842, 7.35], [9.97, 1.032, 5.734], [5.452, 10.163, 7.45], [8.366, 7.775, 5.311], [2.389, 2.691, 9.748], [2.732, 6.909, 7.007], [1.526, 9.347, 11.188], [0.962, 0.732, 5.126], [6.225, 0.505, 14.102], [3.479, 0.477, 10.298], [3.074, 9.945, 11.502], [9.45, 2.54, 5.375], [2.49, 1.681, 6.864], [6.212, 7.43, 11.804], [7.912, 9.303, 5.652], [5.769, 8.802, 11.03], [6.375, 8.91, 9.518], [9.066, 6.73, 6.366], [6.898, 6.005, 11.482], [4.341, 6.862, 6.662], [4.889, 5.607, 5.757], [7.11, 0.578, 12.768], [9.337, 5.275, 5.684], [9.731, 3.799, 8.911], [3.14, 0.15, 12.916], [0.046, 7.358, 6.696], [2.191, 5.172, 10.279], [9.468, 4.996, 9.981], [7.828, 9.237, 7.286], [10.043, 9.372, 22.11], [4.674, 5.869, 19.997], [4.328, 2.395, 19.914], [0.656, 0.622, 21.83], [7.375, 7.621, 23.2], [6.223, 2.372, 23.64], [4.784, 2.37, 22.12], [3.415, 9.363, 23.582], [9.382, 9.383, 19.917], [0.971, 5.872, 23.646], [1.67, 1.177, 18.762], [6.224, 5.875, 23.64], [6.084, 2.123, 16.259], [9.813, 2.399, 19.925], [7.376, 4.122, 23.206], [3.414, 5.866, 23.594], [4.669, 9.348, 19.978], [0.657, 4.12, 21.833], [10.04, 2.372, 22.112], [3.482, 7.672, 19.527], [3.378, 0.62, 21.635], [5.904, 4.12, 21.824], [3.415, 2.362, 23.599], [4.452, 0.736, 17.918], [10.042, 5.872, 22.108], [7.258, 2.364, 19.742], [0.972, 2.369, 23.65], [7.097, 4.029, 17.866], [9.471, 1.039, 17.658], [6.941, 0.319, 18.232], [9.778, 4.151, 17.802], [5.835, 2.302, 18.26], [0.619, 5.634, 18.238], [6.822, 9.077, 16.002], [8.226, 7.614, 16.324], [5.905, 7.618, 21.814], [4.786, 5.868, 22.119], [3.381, 7.608, 21.634], [8.662, 2.376, 23.578], [8.627, 7.506, 19.529], [7.112, 7.919, 18.306], [4.629, 4.206, 17.971], [2.124, 7.617, 23.219], [2.122, 4.117, 23.226], [8.631, 4.122, 21.621], [1.267, 6.165, 16.465], [5.996, 5.854, 18.215], [8.631, 0.626, 21.62], [7.372, 0.622, 23.203], [9.892, 5.826, 19.981], [3.262, 0.422, 19.468], [8.662, 9.372, 23.57], [3.373, 4.273, 19.506], [2.345, 9.111, 18.813], [8.559, 0.72, 19.425], [3.379, 4.11, 21.642], [0.972, 9.37, 23.647], [4.788, 9.368, 22.112], [9.512, 9.126, 15.693], [2.124, 0.618, 23.221], [2.184, 6.141, 19.411], [0.659, 7.622, 21.825], [8.462, 4.032, 19.439], [6.224, 9.372, 23.633], [8.663, 5.876, 23.572], [4.008, 9.548, 16.077], [8.633, 7.62, 21.618], [6.665, 6.185, 16.324], [7.389, 5.794, 19.679], [5.902, 0.622, 21.818], [0.496, 2.379, 17.785], [5.481, 9.342, 17.459], [1.715, 3.876, 18.545], [8.142, 0.669, 15.703], [9.023, 6.556, 14.822], [4.367, 7.56, 14.16], [6.857, 4.097, 15.23], [0.399, 1.522, 12.163], [4.144, 1.088, 14.916], [1.411, 8.585, 16.464], [10.748, 4.409, 14.828], [5.042, 3.056, 13.692], [6.42, 10.093, 11.69], [1.366, 8.525, 14.323], [8.611, 0.104, 13.154], [9.926, 8.349, 13.487], [9.686, 7.247, 17.804], [4.595, 7.46, 17.866], [8.785, 3.103, 14.932], [1.121, 2.555, 15.944]]}, "run_times": ["melt and quench of 2 cells with the learned potential PET-MAD, 64 runs (162 atoms): 1,971 to 5,144 s each on 4 vCPUs (AMD EPYC, Intel Xeon).", "r²SCAN relaxation, 126 runs (162 atoms): 99 to 1,410 s each on 16 vCPUs (AMD EPYC, Intel Xeon).", "HSE06 single point, 4 runs (162 atoms): 381 to 1,614 s each on 16 vCPUs (AMD EPYC, Intel Xeon)."]}